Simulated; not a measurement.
{"formula": "K4Pu3ZrS8", "space_group": "R-3m", "property": "electric field gradients and quadrupole couplings", "method": {"name": "r²SCAN+rVV10", "program": "dft", "known_error": "In our tests on 74 crystals, none a known magnet or with a U, 83 quadrupole couplings lay typically 10% from the measured ones, but small ones can be far off, and in four salts with nearly degenerate d orbitals Fe's Mössbauer splittings were mostly 1.6 to 3 times too large."}, "notes": ["The gradients are for atoms at rest. Vzz is the tensor's principal value of largest size. A coupling is the size of eQVzz/h, for the isotope's tabulated quadrupole moment Q (Stone, IAEA, INDC(NDS)-0833, 2021). A site's number counts its element's sites in the structure's order.", "Spin–orbit coupling is left out, which can move the gradients at and beside Pu. In our tests it moved some heavy elements' by next to nothing, and Bi's in Bi₂Se₃ by over half.", "The gradients are those of the magnetic state, whose order, uneven filling of the orbitals or slight distortion can give a site a gradient or an asymmetry that the structure's symmetry forbids. Where it makes a site's atoms differ, the largest is given. An NQR line leaves out the hyperfine field of that order, which would split it.", "The remaining notes are on the crystal's structure and ground state.", "A partly filled 5f shell has several states in r²SCAN, and a calculation can end in one that is up to 0.1 eV per atom above the lowest, with another gap and another ranking of the magnetic orders. In our tests, r²SCAN's volumes for metals with moments on plutonium ran from 6% too small to 10% too large.", "The ground state's moments on plutonium are the spins alone, without the orbital moments that spin–orbit coupling brings. The real moments on plutonium, and their order, may be quite different, and in many such metals they vanish.", "DFT can miss strong correlation in the 5f bands of plutonium, so the real states at the Fermi level may be quite different.", "r²SCAN+rVV10 can give a metal moments that are too large, or that the real one lacks, and can choose the wrong order."], "caution": "Some of these results are doubtful; see the notes after them.", "structure": {"cell": {"a": 8.105, "c": 21.713}, "sites": [["K", "3a", 0, 0, 0], ["K", "9e", 0.5, 0, 0], ["Pu", "9d", 0.5, 0, 0.5], ["Zr", "3b", 0, 0, 0.5], ["S", "6c", 0, 0, 0.2373], ["S", "18h", 0.1563, 0.8437, 0.5671]], "relaxed_in": "r²SCAN+rVV10", "starting_structure": "a calculated one from the Alexandria database"}, "values": {"sites": {"K1": {"Vzz_1e21_V_per_m2": -1.25, "asymmetry": 0.0, "Vzz_axis": "along c", "isotope": "39K", "quadrupole_coupling_size_MHz": 1.82, "highest_NQR_line_MHz": 0.908}, "K2": {"Vzz_1e21_V_per_m2": -1.91, "asymmetry": 0.48, "Vzz_axis": "along c", "isotope": "39K", "quadrupole_coupling_size_MHz": 2.78, "highest_NQR_line_MHz": 1.44}, "Pu": {"Vzz_1e21_V_per_m2": null}, "Zr": {"Vzz_1e21_V_per_m2": -0.45, "asymmetry": 0.0, "isotope": "91Zr", "quadrupole_coupling_size_MHz": 1.91, "highest_NQR_line_MHz": 0.573}, "S1": {"Vzz_1e21_V_per_m2": 0.46, "asymmetry": 0.0, "isotope": "33S", "quadrupole_coupling_size_MHz": 0.77, "highest_NQR_line_MHz": 0.385}, "S2": {"Vzz_1e21_V_per_m2": 2.45, "asymmetry": 0.2, "isotope": "33S", "quadrupole_coupling_size_MHz": 4.11, "highest_NQR_line_MHz": 2.07}}}, "ground_state": {"method": "r²SCAN+rVV10", "program": "dft", "energy_above_hull_meV_per_atom": 11, "magnetic_order": "ferromagnetic", "kind_of_order_is_decided_in_this_method": false}, "notes_on_the_results": {"notes": ["In 10²¹ V/m², Vzz comes out as +18.9 (asymmetry 0.21) at Pu. That isn't given as a value, since the f shell may be partly filled, and this calculation can't be relied on for which of its orbitals are filled.", "At Zr, S1 and S2, a coarser mesh of k-points may change the gradient by up to a quarter, or by 0.04 × 10²¹ V/m² where it is small.", "The remaining notes are on the crystal's structure and ground state.", "The magnetic order is undecided, since the lowest states are too close to rank with confidence.", "Spin–orbit coupling takes the ground state's density of states at the Fermi level from 0.53 to 0.76 per eV per atom. So large a change may come from a sharp peak, and is then unreliable."]}, "run_times": {"this_property": ["r²SCAN+rVV10 single point with electric field gradients, 2 runs (16 atoms, spin-polarised): 62 s (448 k-points) and 76 s (6×6×6 k-mesh) on 16 vCPUs."]}}